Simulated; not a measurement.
{"formula": "C8H16FeN4Na2O4S2", "space_group": "P2_1/c", "property": "orbital make-up of the electronic states", "method": {"name": "r²SCAN+rVV10, with Löwdin's projections of the states", "program": "our DFT code", "known_error": "In our tests on 61 crystals, our DFT code and VASP agreed within 0.05 eV on a centre and 1 point on a share nine times in ten, but another choice of orbitals often changes a share by 10 to 60% of itself, and typically moves a centre by 0.1 eV, or by 0.3 for an early metal's d and 0.7 for a metal's p."}, "notes": ["Our DFT code projects the states on free atoms' orbitals, made orthogonal by Löwdin's method, and our own script averages over energy, so counts and shares are approximate.", "A shell's centre is the mean energy of the middle 80% of its filled states, over all its element's atoms, and its marks are the means around their 10% and 90% points. Its count includes its share of the bonds, so a formally empty shell has one too.", "What a shell has below the lowest energy that is counted, as in the 2s bands of N, O and F, is left out, so its count can be short.", "Energies are from the valence-band top, and states are counted down to −12 eV. A shell may have gaps between its marks, so its centre is a mean and needn't be a level. Weight in a distant band can pull a mark far out, and the centre too.", "The shares of the highest filled and the lowest empty state are means over any states that are degenerate with them. Those within 0.3 eV can differ, since a flatter band nearby can outweigh that state.", "The rest of the states lies in shells that aren't named, such as most elements' outer s, or in no orbital, as between the atoms. Most metals' empty p shells aren't projected on, so their neighbours' counts and shares take in part of that weight.", "The remaining notes are on the crystal's structure and ground state.", "The gap in r²SCAN+rVV10 is typically 20 to 30% too narrow, by our tests."], "values": {"filled_shells": {"Fe 3d": {"electrons_per_atom": 6.9, "centre_eV": -1.24, "lower_mark_eV": -5.1, "upper_mark_eV": 0.0}, "C 2p": {"electrons_per_atom": 3.0, "centre_eV": -4.72, "lower_mark_eV": -7.3, "upper_mark_eV": -2.3}, "O 2p": {"electrons_per_atom": 5.0, "centre_eV": -3.89, "lower_mark_eV": -7.8, "upper_mark_eV": -1.8}, "N 2p": {"electrons_per_atom": 3.7, "centre_eV": -3.0, "lower_mark_eV": -5.3, "upper_mark_eV": -1.3}, "H 1s": {"electrons_per_atom": 0.6, "centre_eV": -6.07, "lower_mark_eV": -9.3, "upper_mark_eV": -4.1}, "S 3p": {"electrons_per_atom": 2.5, "centre_eV": -6.2, "lower_mark_eV": -8.5, "upper_mark_eV": -2.8}}, "shares_within_0.3_eV_of_the_valence_band_top_percent": {"Fe 3d": 74, "N 2p": 21, "C 2p": 2, "O 2p": 1, "the rest": 2}, "shares_within_0.3_eV_of_the_conduction_band_bottom_percent": {"Fe 3d": 54, "S 3p": 11, "C 2p": 7, "O 2p": 4, "H 1s": 3, "N 2p": 1, "the rest": 21}, "shares_of_the_highest_filled_state_percent": {"Fe 3d": 72, "N 2p": 25, "O 2p": 1, "C 2p": 1, "the rest": 1}, "shares_of_the_lowest_empty_state_percent": {"Fe 3d": 54, "S 3p": 11, "C 2p": 6, "H 1s": 4, "O 2p": 4, "the rest": 21}}, "structure": {"cell": {"a": 6.697, "b": 8.435, "c": 14.067, "beta": 111.62}, "sites": [["Na", "2a", 0, 0, 0], ["Na", "2b", 0.5, 0, 0], ["Fe", "2c", 0, 0, 0.5], ["C", "4e", 0.0988, 0.175, 0.7265], ["C", "4e", 0.1613, 0.1744, 0.4829], ["C", "4e", 0.2304, 0.5823, 0.113], ["C", "4e", 0.3126, 0.5782, 0.8669], ["O", "4e", 0.1663, 0.6799, 0.4346], ["O", "4e", 0.3631, 0.5289, 0.6355], ["N", "4e", 0.2495, 0.2139, 0.9687], ["N", "4e", 0.3642, 0.6377, 0.1846], ["H", "4e", 0.0298, 0.252, 0.7686], ["H", "4e", 0.1364, 0.0593, 0.7631], ["H", "4e", 0.2419, 0.2271, 0.7198], ["H", "4e", 0.2733, 0.04, 0.3348], ["H", "4e", 0.3391, 0.6614, 0.8134], ["H", "4e", 0.3762, 0.6401, 0.656], ["H", "4e", 0.4531, 0.5746, 0.9372], ["H", "4e", 0.4478, 0.0306, 0.1966], ["S", "4e", 0.0994, 0.655, 0.8988]], "relaxed_in": "r²SCAN+rVV10", "starting_structure": "a measured one from the Crystallography Open Database"}, "ground_state": {"method": "r²SCAN+rVV10", "program": "our DFT code", "energy_above_hull_meV_per_atom": 220, "magnetic_order": "none"}, "notes_on_the_results": {"notes": ["The remaining notes are on the crystal's structure and ground state.", "Its volume ends 6% smaller than in the measured structure from which it began. The calculation leaves out thermal and zero-point expansion."]}, "run_times": {"this_property": ["Our DFT code, r²SCAN+rVV10 single point with density of states (74 atoms, 36 k-points, 315-point k-mesh for the density of states): 4.5 min on 16 vCPUs (AMD EPYC)."]}}